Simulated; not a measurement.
{"formula": "Bi6ZrO12", "space_group": "R-3", "property": "magnetic moments under pressure", "method": {"name": "r²SCAN, from cells of slightly less and more volume with the shape and atoms relaxed, at 0 K", "program": "dft", "known_error": "In our tests of r²SCAN on three strongly magnetic metals, the net moment's fall with pressure was within 12% of the measured one in two of them, but three times too small in YFe₂, and in 29 crystals whose d ln m/d ln V was 1 or more, another meta-GGA found no magnetic order in half, and typically differed by a factor of two in the rest."}, "notes": ["The values leave out spin–orbit coupling.", "The remaining notes are on the crystal's structure and ground state.", "Without a U, r²SCAN can turn an insulating oxide or halide with moments into a metal.", "r²SCAN can give a metal moments that are too large, or that the real one lacks, and can choose the wrong order."], "caution": "Some of these results are doubtful; see the notes after them.", "structure": {"cell": {"a": 10.237, "c": 9.611}, "sites": [["Bi", "18f", 0.0451, 0.2464, 0.6649], ["Zr", "3a", 0, 0, 0], ["O", "18f", 0.0395, 0.1898, 0.8827], ["O", "18f", 0.0378, 0.2056, 0.3824]], "relaxed_in": "r²SCAN", "starting_structure": "a calculated one from the Alexandria database"}, "values": {"log_moment_slope_with_log_volume": 0.33, "hydrostatic_bulk_modulus_GPa": 88.5}, "ground_state": {"method": "r²SCAN", "program": "dft", "energy_above_hull_meV_per_atom": 91, "magnetic_order": "ferromagnetic", "kind_of_order_is_decided_in_this_method": false}, "notes_on_the_results": {"notes": ["With 2% less and more volume (steps of 0.02 in ln V), and the shape and atoms relaxed, in the same magnetic order, the pressure changes by +1.96 and −1.57 GPa, which is a bulk modulus of 88.5 GPa. Each 1% of volume changes a by 0.27% and c by 0.47%.", "The integral of the spin density's size, which is 0.12 μB per atom, changes by −0.92% when squeezed and by +0.39% when stretched, so d ln m/d ln V is 0.33. The net moment changes by −0.006 and −0.004 μB per formula unit.", "Its elastic constants didn't settle whether the structure is mechanically stable, and these results are for it with its symmetry kept.", "The remaining notes are on the crystal's structure and ground state.", "The magnetic order is undecided, since the lowest states are too close to rank with confidence.", "The ground state's Fermi level lies about 0.3 eV below a gap of about 3.1 eV, with 2 holes between them for every 19 atoms.", "By the formula's charges, its Bi has a partly filled s shell, so in the real crystal those ions may split into two valences, and have no moments. In our tests the lowest forms of BaBiO₃, SrBiO₃ and BiO₂ had two Bi sites and no moments."]}, "run_times": {"this_property": ["r²SCAN relaxation in a fixed cell, 5 runs (19 atoms, 320 k-points, spin-polarised): from 51 s (4 steps) to 1.8 min (7 steps) on 16 vCPUs (AMD EPYC), summing to 6.2 min."]}}